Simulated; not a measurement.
{"step": "Mo((CH3)3CN)2* + O* → Mo(CH3C(CH2)(CH3)N)((CH3)3CN)* + OH*", "face": "Mo(111)", "about": "Part of a network of reactions for the thermal atomic layer deposition of Mo on itself. The slab was cut from the crystal at rev-vdW-DF2's lattice (a = 3.149 Å), and is 9.7 Å thick, with its lowest 50% of atoms held. In rev-vdW-DF2 its surface energy is 8% above that of the lowest face that was tried, (110). In rev-vdW-DF2's tests of this slab with Cl, CO and an adatom, a finer k-mesh than the energies' moved an energy of adsorption by up to 0.03 eV (1.5%), a wider cell (where the site was the same) by 0.010 eV (0.6%), and more held layers by 0.06 eV (3.7%), where the percentages are of those energies' mean size.", "method": "Plane-wave PAW DFT in our DFT code. rev-vdW-DF2 made the structures and vibrations, from starts that learned potentials proposed, and r²SCAN+rVV10, optB88-vdW and RPBE are single points on those structures. optB88-vdW is close kin to rev-vdW-DF2, so their agreement shows little, and RPBE has no dispersion, so it binds large fragments too weakly. A star marks what is adsorbed. Each fragment is alone in its cell on a clean face, where a film that grows is crowded and rough. Energies are electronic, with no zero-point energy unless they say so. The slab is Mo108, with its lowest 54 atoms held, in a cell of 1.55 nm² by 27.5 Å, with a dipole correction. Its k-mesh is 2×2 shifted for structures and 2×2 shifted for energies, which are extrapolated from a Gaussian smearing of 0.2 eV. Each energy had a search for lower electronic states. rev-vdW-DF2's also tested for a magnet, and the other methods have spin only where it found one. Wavenumbers are with the slab held still, so by the reduced mass the stretch of a bond to one of its atoms is too low, by up to about half where that atom is much the lighter. Reactants and products are each at their lowest found, and apart, from runs that aren't among those timed here. Atoms count as bonded within 1.22 times the sum of their covalent radii plus 0.1 Å, and hollows of different stacking aren't told apart.", "search": "The learned potential PET-MAD began 18 scans and 40 guesses with the bonds half made, and refined the lowest, which it also tried at 24 other places. Another learned potential climbed from 32 copies of the lowest tops. DFT tried 2 of the lowest paths, and a lower one may exist. Moves between sites and conformers are taken to be faster than the step. One calculator jumped between all these structures, which is the likely cause of any warning on its trajectory's energy.", "known_errors": ["Against 15 barriers of small molecules on Ru, Rh, Ir and NiAl, derived from measurements (three are those of functionals that match molecular beams, one of them RPBE), the mean absolute error was 0.41 eV (46% of the mean size) in rev-vdW-DF2, 0.50 (55%) in r²SCAN+rVV10, 0.35 (39%) in optB88-vdW and 0.16 (18%) in RPBE. On average rev-vdW-DF2 put the 7 from the gas 0.56 eV (77%) too low, the 5 splittings on the surface 0.29 eV (31%) too low and the 3 recombinations 0.28 eV (22%) too high. In rev-vdW-DF2, 29 differences between them of over 0.2 eV (0.87 on average) were 58% off, and 86% had the right sign. So rev-vdW-DF2 missed our pass mark (0.2 eV and 25%, with differences under 50% off and 85% right in sign). RPBE met it. Trends between faces are barely tested. No measured case had a halogen, a precursor or a large ligand, or was on Mo or a silicide.", "In all 26 whole reactions that were checked against tabulated enthalpies (of metal halides, carbonyls and RuO₄), all four methods put the way from the gaseous precursor to the film too far uphill, by a mean 1.6 to 1.9 eV a molecule (47% to 57% of the mean size). Their spread doesn't show this error, and how it's shared among the steps is unknown.", "A random 162 steps were searched again on PET-MAD alone, about three times as hard and from another seed. In rev-vdW-DF2 its top was over 0.1 eV lower (about 14% of a typical barrier) in 24, and that much higher in 11. Only 10 of the lower ones were converged saddles that lead to the products, and those were at most 0.5 eV lower.", "As a test of the program alone, VASP made r²SCAN+rVV10 single points on the same structures for 1099 steps of smaller fragments without spin. Its barriers differed from our DFT code's by a mean 0.004 eV (0.6% of their mean size), and by at most 0.03."], "outcome": "The top is a saddle that was converged on DFT's forces, with a negative curvature along its mode. DFT relaxations from its two sides gave the structures before and after it. Those could stop at 0.05 eV/Å, so either may be a shelf and no true minimum.", "top_above_the_reactants_eV": {"rev-vdW-DF2": 0.98, "r²SCAN+rVV10": 1.02, "optB88-vdW": 1.0, "RPBE": 0.94, "range": "0.08 eV, 8% of their mean size (0.04 eV without RPBE)"}, "reaction_energy_eV": {"rev-vdW-DF2": 0.54, "r²SCAN+rVV10": 0.54, "optB88-vdW": 0.52, "RPBE": 0.36, "range": "0.18 eV, 37% of their mean size (0.02 eV without RPBE)", "signs": "agree"}, "rates": {"about": "By transition-state theory, at kT/h over the highest in free energy of the top and the two sides, with no tunnelling, diffusion or count of equivalent paths. Where two fragments meet, a constant is per site, and is to be multiplied by both coverages. The adsorbate's atoms vibrate harmonically on a rigid slab, with imaginary modes and those under 50 cm⁻¹ raised to that, which understates the entropy of what is loosely bound.", "°C": [200, 300, 400], "forward": {"rev-vdW-DF2_zero_point_change_to_the_top_eV": -0.17, "rev-vdW-DF2_prefactor_over_the_top_at_300_°C_per_s": "3.0e+12", "log10_rate_constant_per_s": {"rev-vdW-DF2": [3.8, 5.4, 6.5], "r²SCAN+rVV10": [3.4, 5.0, 6.2], "optB88-vdW": [3.6, 5.2, 6.3], "RPBE": [4.2, 5.7, 6.7], "range": [0.8, 0.7, 0.5], "range_without_RPBE": [0.4, 0.4, 0.3]}}, "backward": {"rev-vdW-DF2_zero_point_change_to_the_top_eV": -0.11, "rev-vdW-DF2_prefactor_over_the_top_at_300_°C_per_s": "1.4e+12", "log10_rate_constant_per_s": {"rev-vdW-DF2": [8.6, 9.2, 9.7], "r²SCAN+rVV10": [8.2, 8.9, 9.4], "optB88-vdW": [8.2, 8.9, 9.3], "RPBE": [7.1, 7.9, 8.5], "range": [1.5, 1.3, 1.2], "range_without_RPBE": [0.4, 0.3, 0.4]}}}, "in_rev-vdW-DF2": {"apart": {"Mo((CH3)3CN)2*": "Mo to 7 Mo; C to 1 Mo (×2); N to 2 Mo (×2)", "O*": "O to 4 Mo", "Mo(CH3C(CH2)(CH3)N)((CH3)3CN)*": "Mo to 7 Mo; C to 1 Mo; N to 2 Mo (×2)", "OH*": "O to 2 Mo"}, "along_the_path": {"before": {"eV_against_the_top_on_the_structures_mesh": -0.85, "parting_C16–H18_Å": 1.12, "forming_H18–O30_Å": 2.33, "bonded": "Mo to 7 Mo; C to 1 Mo (×2); N to 2 Mo (×2); O to 2 Mo"}, "top": {"eV_against_the_top_on_the_structures_mesh": 0.0, "parting_C16–H18_Å": 1.48, "forming_H18–O30_Å": 1.25, "bonded": "Mo to 7 Mo; C to 1 Mo (×2); N to 2 Mo (×2); H to 1 Mo; O to 2 Mo"}, "after": {"eV_against_the_top_on_the_structures_mesh": -0.54, "parting_C16–H18_Å": 2.64, "forming_H18–O30_Å": 0.98, "bonded": "Mo to 7 Mo; C to 1 Mo (×2); N to 2 Mo (×2); O to 2 Mo"}}, "at_the_top": {"bonds_to_the_slab_Å": {"Mo1–Mo(s)": [2.5, 2.62, 2.86, 2.91, 2.97, 3.01, 3.24], "C2–Mo(s)": [2.68], "N15–Mo(s)": [2.09, 2.22], "C16–Mo(s)": [2.32], "H17–Mo(s)": [2.11], "N29–Mo(s)": [2.09, 2.19], "O30–Mo(s)": [2.01, 2.12]}, "own_bonds_Å": {"C2–C6": 1.54, "C6–C7": 1.54, "C6–C11": 1.53, "Mo1–N15": 2.05, "C6–N15": 1.49, "C16–C20": 1.55, "C20–C21": 1.54, "C20–C25": 1.54, "Mo1–N29": 2.05, "C20–N29": 1.49, "H18–O30": 1.25}, "bader_charge_e": -2.33, "bader_charges_e": {"Mo1": 0.62, "C2": -0.05, "C6": 0.36, "C7": 0.0, "C11": 0.01, "N15": -1.23, "C16": -0.36, "C20": 0.35, "C21": 0.02, "C25": -0.0, "N29": -1.22, "O30": -1.12}, "work_function_eV": {"clean": 4.27, "with_it": 3.61}, "d_band_centre_of_the_bonded_atoms_when_clean_eV": -0.15, "largest_move_of_a_slab_atom_Å": 0.13, "wavenumbers_cm-1": "1447i 60 75 82 102 132 143 147 164 173 184 210 218 229 244 252 257 264 280 294 309 330 332 362 371 414 445 483 496 503 506 544 552 577 648 768 785 876 887 900 904 911 927 955 974 983 995 1028 1080 1127 1141 1163 1191 1220 1223 1243 1283 1302 1331 1338 1353 1360 1383 1393 1415 1421 1423 1428 1433 1439 1441 1446 1477 2578 2743 2815 2895 2904 2907 2918 2923 2966 2975 2984 2988 2991 2992 2996 2999 3004", "structure_Å": "Mo1 0.00 0.00 0.96; C2 -3.10 -2.65 2.44; H3 -3.08 -3.54 1.76; H4 -3.56 -2.98 3.38; H5 -3.71 -1.80 2.06; C6 -1.66 -2.15 2.65; C7 -0.80 -3.31 3.20; H8 0.24 -2.97 3.36; H9 -0.79 -4.15 2.49; H10 -1.20 -3.67 4.16; C11 -1.68 -1.00 3.66; H12 -0.66 -0.67 3.89; H13 -2.25 -0.14 3.26; H14 -2.15 -1.31 4.61; N15 -1.07 -1.70 1.37; C16 0.85 4.16 2.16; H17 -0.28 4.22 2.01; H18 2.00 4.82 1.53; H19 0.98 4.76 3.08; C20 1.12 2.67 2.51; C21 0.15 2.23 3.62; H22 0.24 2.89 4.49; H23 0.39 1.20 3.94; H24 -0.89 2.26 3.26; C25 2.57 2.52 3.01; H26 3.29 2.81 2.23; H27 2.76 1.47 3.29; H28 2.75 3.15 3.89; N29 0.94 1.79 1.32; O30 3.02 5.47 1.22; Mo(s) 0.18 -0.16 -1.52; Mo(s) 2.40 -1.44 -0.66; Mo(s) 0.22 2.49 -0.63; Mo(s) -2.08 -1.50 -0.60; Mo(s) 0.18 -2.77 0.09; Mo(s) -2.14 1.19 0.05; Mo(s) 2.47 1.13 0.06; Mo(s) -4.36 -2.73 0.08; Mo(s) 0.17 5.00 0.11; Mo(s) 2.40 6.26 -0.64; Mo(s) 4.58 4.93 0.07"}}, "notes": ["Whatever has over nine atoms other than H is in a wider cell than the rest. Each energy is taken against its own cell's clean slab."], "run_times": ["a search for a fragment's poses with the learned potential PET-MAD (137 atoms): 1,118 s on 16 vCPUs (AMD EPYC).", "a search for a step's saddles with the learned potential PET-MAD (138 atoms): 1,445 s on 16 vCPUs (Intel Xeon).", "rev-vdW-DF2 search for a saddle and its ends in our DFT code, with the learned potential PET-MAD choosing the steps (138 atoms): 2,164 s on 16 vCPUs (AMD EPYC).", "rev-vdW-DF2 relaxation of a slab in our DFT code (108 atoms): 110 s on 16 vCPUs (AMD EPYC).", "rev-vdW-DF2 single point on a slab in our DFT code, with a search for lower electronic states, 3 runs (108 to 138 atoms): 54 to 972 s each on 16 vCPUs (AMD EPYC).", "r²SCAN+rVV10 single point on a slab in our DFT code, with a search for lower electronic states, 2 runs (108 to 138 atoms): 330 to 864 s each on 16 vCPUs (Intel Xeon).", "optB88-vdW single point on a slab in our DFT code, with a search for lower electronic states, 2 runs (108 to 138 atoms): 64 to 131 s each on 16 vCPUs (AMD EPYC).", "RPBE single point on a slab in our DFT code, with a search for lower electronic states, 2 runs (108 to 138 atoms): 70 to 87 s each on 16 vCPUs (AMD EPYC).", "searches for saddles and their ends with a learned potential, and not DFT (138 atoms): 39 s on one shared H100.", "rev-vdW-DF2 force constants of an adsorbate by finite differences in our DFT code, 5 runs (138 atoms): 1,698 to 5,724 s each on 16 vCPUs (AMD EPYC, Intel Xeon)."]}